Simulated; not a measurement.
{"formula": "C5H9N3O", "space_group": "P2_1/c", "property": "orbital make-up of the electronic states", "method": {"name": "r²SCAN+rVV10, with Löwdin's projections of the states", "program": "our DFT code", "known_error": "In our tests on 61 crystals, our DFT code and VASP agreed within 0.05 eV on a centre and 1 point on a share nine times in ten, but another choice of orbitals often changes a share by 10 to 60% of itself, and typically moves a centre by 0.1 eV, or by 0.3 for an early metal's d and 0.7 for a metal's p."}, "notes": ["Our DFT code projects the states on free atoms' orbitals, made orthogonal by Löwdin's method, and our own script averages over energy, so counts and shares are approximate.", "A shell's centre is the mean energy of the middle 80% of its filled states, over all its element's atoms, and its marks are the means around their 10% and 90% points. Its count includes its share of the bonds, so a formally empty shell has one too.", "Energies are from the valence-band top, and states are counted down to −12 eV. A shell may have gaps between its marks, so its centre is a mean and needn't be a level. Weight in a distant band can pull a mark far out, and the centre too.", "The shares of the highest filled and the lowest empty state are means over any states that are degenerate with them. Those within 0.3 eV can differ, since a flatter band nearby can outweigh that state.", "The rest of the states lies in shells that aren't named, such as most elements' outer s, or in no orbital, as between the atoms.", "The remaining notes are on the crystal's structure and ground state.", "In a crystal of molecules, the gap in r²SCAN+rVV10 was typically 35 to 45% narrower than by G₀W₀ in our tests."], "caution": "Some of these results are doubtful; see the notes after them.", "values": {"filled_shells": {"C 2p": {"electrons_per_atom": 2.7, "centre_eV": -5.46, "lower_mark_eV": -9.5, "upper_mark_eV": -1.2}, "H 1s": {"electrons_per_atom": 0.6, "centre_eV": -6.43, "lower_mark_eV": -10.3, "upper_mark_eV": -3.0}, "O 2p": {"electrons_per_atom": 4.8, "centre_eV": -4.03, "lower_mark_eV": -8.5, "upper_mark_eV": -1.4}, "N 2p": {"electrons_per_atom": 3.6, "centre_eV": -5.12, "lower_mark_eV": -10.0, "upper_mark_eV": -0.6}}, "shares_within_0.3_eV_of_the_valence_band_top_percent": {"N 2p": 61, "C 2p": 33, "O 2p": 1, "H 1s": 1, "the rest": 3}, "shares_within_0.3_eV_of_the_conduction_band_bottom_percent": {"C 2p": 43, "N 2p": 41, "H 1s": 5, "the rest": 10}, "shares_of_the_highest_filled_state_percent": {"N 2p": 66, "C 2p": 30, "H 1s": 1, "O 2p": 1, "the rest": 3}, "shares_of_the_lowest_empty_state_percent": {"C 2p": 43, "N 2p": 42, "H 1s": 4, "the rest": 11}}, "structure": {"cell": {"a": 8.757, "b": 5.334, "c": 14.185, "beta": 120.55}, "sites": [["C", "4e", 0.051, 0.0985, 0.1601], ["C", "4e", 0.0743, 0.2383, 0.591], ["C", "4e", 0.1762, 0.1765, 0.2654], ["C", "4e", 0.3966, 0.5267, 0.3417], ["C", "4e", 0.4183, 0.5742, 0.6172], ["H", "4e", 0.0043, 0.2355, 0.5026], ["H", "4e", 0.0374, 0.0599, 0.8619], ["H", "4e", 0.1449, 0.5581, 0.8652], ["H", "4e", 0.3442, 0.0769, 0.4219], ["H", "4e", 0.3233, 0.0486, 0.0513], ["H", "4e", 0.3296, 0.5826, 0.1001], ["H", "4e", 0.3669, 0.5304, 0.4078], ["H", "4e", 0.3858, 0.7181, 0.3118], ["H", "4e", 0.3873, 0.5661, 0.683], ["O", "4e", 0.4068, 0.6761, 0.0799], ["N", "4e", 0.2013, 0.0702, 0.647], ["N", "4e", 0.2131, 0.0973, 0.3671], ["N", "4e", 0.2608, 0.123, 0.7543]], "relaxed_in": "r²SCAN+rVV10", "starting_structure": "a measured one from the Crystallography Open Database"}, "ground_state": {"method": "r²SCAN+rVV10", "program": "our DFT code", "energy_above_hull_meV_per_atom": 201, "magnetic_order": "none"}, "notes_on_the_results": {"notes": ["What a shell has below the lowest energy that is counted, as in the 2s bands of N, O and F, is left out, so its count can be short. That limit may run through a band here, so the marks and centres of H 1s and N 2p may depend on it.", "The remaining notes are on the crystal's structure and ground state.", "Its volume ends 8% smaller than in the measured structure from which it began. The calculation leaves out thermal and zero-point expansion.", "Another structure of this formula, in space group P2_1/c too, made of separate C₅H₉ON₃ molecules whose atoms are bonded differently, lies 10 meV per atom below the crystal."]}, "run_times": {"this_property": ["Our DFT code, r²SCAN+rVV10 single point with density of states (72 atoms, 45 k-points, 385-point k-mesh for the density of states): 61 s on 16 vCPUs (AMD EPYC)."]}}